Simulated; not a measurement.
{"material": "amorphous SiO₂/largely crystalline HfO₂ with an oxide layer of 75% Nb and 25% Ga", "family": "dipole layers between amorphous silica and largely crystalline hafnia", "design": {"dopant": "Ga", "codopant": "Nb", "share": 75}, "added_cations_1e14_per_cm2": {"Ga": 1.81, "Nb": 5.44}, "method": "Learned potentials made this structure. NEP89 quenched the two films, and PET-MAD relaxed them, and then, with every mass set to 25 u, melted the middle of the stack at 5000 K, held it at 3200 K for 4.5 ps, cooled it to 1400 K in 9 ps and then to 100 K, and relaxed it. r²SCAN at 500 eV (PAW, Γ point, dipole correction) then relaxed it for up to 12 steps, towards 0.12 eV/Å. Atoms tagged 0 stayed where the potentials put them, and those tagged 2 moved as one body. The undoped stacks' and crystalline oxides' values were calculated beforehand in the DFT code, with the same PAW files. A threshold shift is the vacuum step of a blank, which is the same stack with a layer of HfO₂, less this stack's.", "check_against_measurements": "This method missed its check: for six elements, differences between mean shifts were 0.32 V off, where 0.25 was allowed and predicting no change gives 0.44. That supports a large change's direction, and not its size. The other quantities are unchecked. No measured shift was compared for Ga. No measured shift was compared for Nb.", "limits": "There is no silicon channel, gate metal or fixed charge, and the layer was put at the interface by hand. The potentials have no explicit long-range electrostatics. PET-MAD's energies favour large dipoles more than r²SCAN's do, so it probably exaggerates differences between layers. The slab's free faces can set its gap. The melt's height is fixed by an assumed volume for each oxide, which the added thickness mostly repeats.", "note": "This is one small glass. Its step scatters from glass to glass by 0.6 to 1.2 V, depending on the layer, so only the mean of many is a prediction. A state's shares are as the DFT code divides it among the atoms, and another division would give other shares.", "zero_of_the_shifts": "The blank only adds HfO₂ to HfO₂, which should shift nothing, yet its vacuum step lies 0.26 ± 0.05 V from that of the stack with no layer, for an unknown cause. So the zero of these shifts is unsure by about that much, and those from the blank were mostly more negative than the measured ones. This layer's mean shift is negative from the blank and positive from the stack with no layer, so the calculation doesn't show which way it moves a threshold.", "threshold_shift_of_all_cells_V": {"mean": -0.053, "standard_error": 0.064, "cells": 125, "mean_from_the_stack_with_no_layer": 0.201}, "r2SCAN": {"vacuum_step_hafnia_less_silica_eV": -1.579, "slab_gap_eV": 2.941, "highest_filled_state_shares": {"O": 0.95, "Si": 0.03, "Hf": 0.02, "Nb": 0.0, "Ga": 0.0}, "lowest_empty_state_shares": {"O": 0.3, "Si": 0.0, "Hf": 0.02, "Nb": 0.67, "Ga": 0.0}, "threshold_shift_V": -0.345, "largest_force_left_eV_per_angstrom": 0.094, "dopants": {"Ga": {"effective_coordination_number": 4.86, "oxygen_bond_angstrom": 1.917, "share_of_its_oxygens_on_Si": 0.2, "share_of_its_oxygens_on_Hf": 0.5}, "Nb": {"effective_coordination_number": 4.74, "oxygen_bond_angstrom": 1.917, "share_of_its_oxygens_on_Si": 0.13, "share_of_its_oxygens_on_Hf": 0.57}}, "Si_O_Si_bridges": 44, "oxygens_on_one_Si": 8, "O_O_bonds": 0}, "structure_from_the_learned_potentials": {"cell_angstrom": [10.5, 10.5, 30.0], "elements": "O O O O O Si O Si O O O O Si O Si O Si O Si O O O O Si O Si Si Si O Si O O O Si O Si Si O Si Si O O Si O O Si O Si O O O O O O O Si Si O O O O Si O O O O O O Si O O Si O O O O Hf O Hf Hf Hf Hf O O O O O O O Hf O O O O O O Hf O Hf Hf O O O O O O Hf O O O O Hf O Hf O O O Hf O Hf O O O O Hf O O O O O Hf Hf Hf O O Hf Hf O O Hf O Hf Hf Hf O O O Nb O O O O Ga Nb Nb O O O Nb O Ga O O Nb O O Nb O O O", "tags": "11101000101010011001111111101001000111111101001000110011101000000100001011211122222121222121112122121111212211212121222222112212221211111211211211111111111111111111111111", "positions_angstrom": [[5.836, 10.253, 10.5], [2.384, 7.758, 10.157], [7.054, 4.461, 11.716], [7.817, 4.798, 8.23], [10.415, 2.899, 12.885], [1.522, 1.25, 6.479], [5.402, 3.393, 7.973], [4.64, 0.647, 6.61], [6.836, 1.684, 11.936], [2.52, 8.545, 5.659], [4.041, 4.398, 10.063], [1.077, 5.396, 6.96], [4.587, 0.437, 9.709], [9.558, 6.74, 8.191], [8.636, 4.002, 7.074], [9.647, 0.744, 9.36], [4.595, 6.795, 15.0], [3.071, 0.876, 6.365], [10.462, 2.067, 8.832], [5.463, 5.523, 15.482], [2.547, 9.381, 12.267], [7.327, 6.582, 9.917], [4.252, 1.83, 10.403], [1.667, 6.342, 13.85], [0.577, 0.865, 11.537], [1.574, 8.313, 11.452], [6.952, 0.079, 11.645], [1.106, 8.886, 6.376], [1.584, 4.785, 13.609], [4.436, 5.568, 5.978], [0.708, 10.421, 5.916], [0.272, 2.994, 10.104], [4.964, 9.688, 5.976], [10.241, 6.297, 6.772], [1.336, 2.779, 5.873], [6.42, 3.17, 12.448], [7.06, 8.122, 13.535], [8.504, 10.248, 11.346], [3.8, 3.178, 11.136], [9.981, 10.45, 10.748], [1.203, 7.156, 12.498], [9.229, 5.416, 10.642], [2.011, 4.146, 6.506], [0.221, 9.001, 10.832], [1.316, 8.785, 8.003], [4.153, 4.334, 8.458], [1.609, 4.185, 16.193], [5.995, 3.208, 6.448], [0.04, 7.7, 5.994], [4.352, 5.691, 7.599], [0.596, 6.81, 15.023], [9.637, 3.484, 15.46], [7.597, 3.036, 6.343], [9.241, 5.176, 6.104], [3.182, 10.123, 9.64], [0.745, 2.504, 11.579], [7.76, 5.874, 11.337], [9.753, 3.099, 7.815], [0.551, 8.174, 18.88], [5.626, 4.54, 5.584], [3.855, 8.33, 7.898], [4.02, 8.399, 6.268], [4.667, 7.1, 5.532], [5.421, 1.825, 5.844], [1.115, 1.322, 8.024], [6.683, 9.557, 12.87], [2.792, 3.655, 7.859], [5.012, 0.698, 8.194], [2.661, 8.774, 8.92], [3.067, 4.83, 5.464], [4.811, 3.365, 12.396], [8.626, 5.834, 9.159], [7.054, 5.332, 18.839], [8.988, 1.005, 17.579], [2.201, 2.087, 24.535], [9.009, 6.057, 17.115], [2.218, 6.929, 19.339], [5.814, 8.382, 20.433], [7.45, 8.485, 24.108], [2.199, 5.899, 23.013], [0.45, 8.486, 24.111], [0.45, 3.235, 24.11], [7.45, 7.012, 22.72], [9.13, 0.394, 20.736], [0.449, 9.737, 22.526], [0.72, 9.595, 14.418], [0.451, 1.764, 22.72], [5.701, 7.34, 24.534], [0.451, 4.486, 22.527], [5.486, 6.781, 19.258], [9.198, 9.779, 24.481], [5.648, 3.025, 20.86], [3.828, 5.621, 18.999], [7.792, 0.705, 15.424], [9.199, 2.087, 24.534], [9.254, 3.092, 20.818], [3.951, 8.485, 24.111], [7.449, 1.762, 22.72], [3.854, 4.086, 20.391], [5.699, 5.898, 23.012], [8.203, 8.226, 14.694], [2.316, 1.626, 13.81], [5.711, 5.581, 20.923], [3.818, 8.192, 18.767], [2.2, 7.338, 24.536], [7.123, 3.478, 16.698], [5.699, 0.649, 23.01], [9.2, 7.338, 24.535], [5.61, 0.414, 20.896], [2.114, 5.656, 20.9], [3.948, 4.485, 22.529], [9.394, 7.022, 19.086], [7.449, 9.736, 22.524], [0.457, 4.171, 20.394], [3.948, 9.735, 22.527], [7.414, 2.547, 19.17], [2.197, 9.78, 24.484], [2.199, 0.65, 23.011], [0.45, 7.013, 22.721], [9.2, 0.65, 23.009], [5.7, 2.089, 24.535], [5.699, 4.53, 24.486], [4.381, 0.15, 18.631], [9.149, 5.656, 20.64], [7.45, 3.234, 24.111], [3.95, 1.763, 22.721], [2.244, 8.326, 20.749], [3.95, 7.011, 22.724], [7.448, 4.486, 22.527], [2.197, 4.53, 24.487], [7.446, 4.157, 20.486], [9.2, 5.899, 23.011], [7.563, 9.468, 20.397], [8.119, 8.54, 18.468], [7.624, 6.949, 12.528], [10.492, 4.55, 17.09], [1.102, 3.121, 14.53], [9.199, 4.528, 24.484], [2.271, 0.285, 20.894], [3.895, 9.627, 20.394], [5.7, 9.78, 24.483], [0.559, 9.614, 20.453], [7.012, 5.591, 16.81], [3.95, 3.234, 24.111], [4.417, 2.855, 18.742], [3.991, 7.672, 16.264], [3.241, 6.663, 14.12], [7.79, 10.017, 17.126], [6.993, 0.152, 18.78], [0.819, 1.496, 16.005], [9.24, 8.335, 20.689], [0.62, 5.661, 18.77], [10.009, 8.262, 14.996], [0.513, 0.146, 17.136], [5.682, 1.7, 19.372], [2.178, 9.799, 17.191], [2.282, 3.036, 11.598], [7.004, 3.201, 13.967], [4.114, 9.4, 16.974], [3.695, 10.055, 15.143], [9.249, 1.799, 19.352], [5.959, 9.787, 16.614], [6.177, 7.19, 17.466], [7.969, 2.543, 15.411], [2.125, 3.151, 20.402], [5.639, 7.688, 14.144], [2.332, 10.308, 13.9], [10.264, 3.257, 18.548], [9.693, 9.295, 16.551], [0.48, 0.557, 18.986]]}, "structure_after_r2SCAN": {"cell_angstrom": [10.5, 10.5, 30.0], "elements": "O O O O O Si O Si O O O O Si O Si O Si O Si O O O O Si O Si Si Si O Si O O O Si O Si Si O Si Si O O Si O O Si O Si O O O O O O O Si Si O O O O Si O O O O O O Si O O Si O O O O Hf O Hf Hf Hf Hf O O O O O O O Hf O O O O O O Hf O Hf Hf O O O O O O Hf O O O O Hf O Hf O O O Hf O Hf O O O O Hf O O O O O Hf Hf Hf O O Hf Hf O O Hf O Hf Hf Hf O O O Nb O O O O Ga Nb Nb O O O Nb O Ga O O Nb O O Nb O O O", "tags": "11101000101010011001111111101001000111111101001000110011101000000100001011211122222121222121112122121111212211212121222222112212221211111211211211111111111111111111111111", "positions_angstrom": [[5.801, 10.363, 10.524], [2.351, 7.84, 10.223], [6.974, 4.537, 11.696], [7.817, 4.798, 8.23], [10.323, 3.107, 12.891], [1.522, 1.25, 6.479], [5.402, 3.393, 7.973], [4.64, 0.647, 6.61], [6.804, 1.78, 11.994], [2.52, 8.545, 5.659], [4.015, 4.428, 10.058], [1.077, 5.396, 6.96], [4.545, 0.49, 9.705], [9.558, 6.74, 8.191], [8.636, 4.002, 7.074], [9.632, 0.783, 9.398], [4.42, 7.023, 15.112], [3.071, 0.876, 6.365], [10.462, 2.067, 8.832], [5.203, 5.732, 15.668], [2.428, 9.537, 12.357], [7.303, 6.614, 9.86], [4.135, 1.869, 10.395], [1.511, 6.545, 13.952], [0.463, 0.99, 11.663], [1.53, 8.436, 11.502], [6.895, 0.178, 11.685], [1.106, 8.886, 6.376], [1.441, 4.976, 13.76], [4.436, 5.568, 5.978], [0.708, 10.421, 5.916], [0.273, 3.017, 10.096], [4.964, 9.688, 5.976], [10.241, 6.297, 6.772], [1.336, 2.779, 5.873], [6.363, 3.267, 12.477], [6.926, 8.198, 13.537], [8.447, 10.342, 11.399], [3.737, 3.23, 11.144], [9.928, 10.547, 10.817], [1.096, 7.307, 12.561], [9.174, 5.472, 10.678], [2.011, 4.146, 6.506], [0.187, 9.119, 10.871], [1.316, 8.785, 8.003], [4.153, 4.334, 8.458], [1.363, 4.359, 16.347], [5.995, 3.208, 6.448], [0.04, 7.7, 5.994], [4.352, 5.691, 7.599], [0.439, 7.033, 15.119], [9.406, 3.726, 15.568], [7.597, 3.036, 6.343], [9.241, 5.176, 6.104], [3.166, 10.143, 9.619], [0.68, 2.632, 11.624], [7.676, 5.954, 11.312], [9.753, 3.099, 7.815], [0.266, 8.474, 19.027], [5.626, 4.54, 5.584], [3.855, 8.33, 7.898], [4.02, 8.399, 6.268], [4.667, 7.1, 5.532], [5.421, 1.825, 5.844], [1.115, 1.322, 8.024], [6.582, 9.649, 12.89], [2.792, 3.655, 7.859], [5.012, 0.698, 8.194], [2.661, 8.774, 8.92], [3.067, 4.83, 5.464], [4.751, 3.405, 12.4], [8.626, 5.834, 9.159], [6.634, 5.473, 18.981], [8.69, 1.268, 17.702], [1.885, 2.395, 24.698], [8.715, 6.271, 17.3], [1.93, 7.216, 19.49], [5.529, 8.675, 20.567], [7.135, 8.792, 24.271], [1.883, 6.206, 23.176], [0.134, 8.794, 24.274], [0.135, 3.542, 24.273], [7.135, 7.319, 22.883], [8.823, 0.688, 20.891], [0.134, 10.044, 22.689], [0.52, 9.811, 14.537], [0.135, 2.071, 22.883], [5.385, 7.648, 24.697], [0.135, 4.794, 22.691], [5.2, 7.058, 19.4], [8.882, 10.086, 24.644], [5.344, 3.302, 21.029], [3.531, 5.911, 19.167], [7.518, 0.892, 15.547], [8.883, 2.395, 24.697], [8.966, 3.372, 20.976], [3.635, 8.792, 24.274], [7.133, 2.07, 22.883], [3.568, 4.379, 20.554], [5.384, 6.206, 23.175], [8.086, 8.285, 14.66], [2.084, 1.832, 13.951], [5.4, 5.882, 21.089], [3.546, 8.469, 18.898], [1.884, 7.646, 24.699], [6.846, 3.645, 16.782], [5.383, 0.957, 23.173], [8.884, 7.646, 24.699], [5.289, 0.722, 21.056], [1.786, 5.973, 21.062], [3.632, 4.792, 22.692], [9.129, 7.317, 19.225], [7.134, 10.043, 22.687], [0.156, 4.471, 20.55], [3.632, 10.042, 22.69], [7.124, 2.801, 19.341], [1.882, 10.087, 24.647], [1.883, 0.957, 23.174], [0.134, 7.32, 22.884], [8.884, 0.958, 23.172], [5.384, 2.396, 24.698], [5.383, 4.838, 24.649], [4.077, 0.447, 18.786], [8.828, 5.937, 20.75], [7.134, 3.542, 24.274], [3.634, 2.07, 22.884], [1.96, 8.625, 20.884], [3.634, 7.319, 22.887], [7.132, 4.793, 22.69], [1.881, 4.837, 24.65], [7.139, 4.41, 20.657], [8.884, 6.207, 23.174], [7.284, 9.746, 20.563], [7.864, 8.83, 18.638], [7.441, 7.036, 12.488], [10.255, 4.789, 17.224], [0.866, 3.333, 14.644], [8.884, 4.836, 24.647], [1.966, 0.581, 21.049], [3.6, 9.926, 20.542], [5.385, 10.088, 24.646], [0.27, 9.906, 20.611], [6.738, 5.782, 16.995], [3.634, 3.542, 24.275], [4.135, 3.166, 18.9], [3.82, 7.926, 16.369], [3.076, 6.898, 14.229], [7.499, 10.286, 17.289], [6.69, 0.417, 18.937], [0.492, 1.685, 16.133], [8.956, 8.609, 20.857], [0.355, 5.94, 18.894], [9.822, 8.472, 15.098], [0.228, 0.343, 17.269], [5.372, 1.978, 19.518], [1.902, 10.018, 17.325], [2.23, 3.136, 11.659], [6.903, 3.365, 14.012], [3.833, 9.639, 17.107], [3.42, 10.271, 15.267], [8.962, 2.074, 19.494], [5.667, 10.067, 16.781], [5.971, 7.438, 17.628], [7.757, 2.727, 15.538], [1.829, 3.464, 20.581], [5.518, 7.815, 14.222], [2.117, 10.507, 13.968], [9.974, 3.528, 18.696], [9.397, 9.519, 16.643], [0.16, 0.809, 19.114]]}, "run_times": ["melt and quench of 2 cells with the learned potential PET-MAD, 64 runs (170 atoms): 2,083 to 6,668 s each on 4 vCPUs (AMD EPYC, Intel Xeon).", "r²SCAN relaxation, 128 runs (170 atoms): 102 to 1,479 s each on 16 vCPUs (AMD EPYC, Intel Xeon).", "HSE06 single point, 4 runs (170 atoms): 487 to 857 s each on 16 vCPUs (AMD EPYC, Intel Xeon)."]}